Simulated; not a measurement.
{"formula": "Sr8AgBi5", "space_group": "I-4", "property": "refractive index and optical absorption", "method": {"name": "r²SCAN with spin–orbit coupling, by independent particles, with the shift that would give HSE06's gap without the coupling, and without excitons, local fields or phonons", "program": "dft", "known_error": "In our tests it missed 15 measured gaps of compounds of Tl, Pb or Bi by 0.4 eV on average, mostly too low, and eight refractive indices were 4% too high."}, "notes": ["Each transition is smeared by 0.1 eV, which limits how well an onset is placed.", "The remaining notes are on the crystal's structure and ground state.", "With spin–orbit coupling a gap in r²SCAN+rVV10 is usually too narrow, so it needn't be nearer the real one than the gap without."], "caution": "The crystal's structure or ground state is in some doubt; see the notes after the results.", "values": {"refractive_index_at_long_wavelengths": 3.56, "electronic_permittivity": 12.7, "refractive_index_at_589_nm": 3.48, "refractive_index_at_589_nm_by_polarisation": {"across c": 3.54, "along c": 3.37}, "birefringence_at_long_wavelengths": 0.176, "birefringence_at_589_nm": 0.173, "abbe_number": null, "onset_of_direct_absorption_at_1_per_μm_eV": 0.96, "onset_above_band_gap_eV": 0.13, "onset_of_direct_absorption_at_10_per_μm_eV": 1.15, "direct_absorption_at_589_nm_per_μm": 32, "efficiency_of_an_ideal_solar_cell_0.5_μm_thick_by_direct_absorption_percent": 25.3}, "structure": {"cell": {"a": 10.087, "c": 10.084}, "sites": [["Sr", "8g", 0.0722, 0.3292, 0.9505], ["Sr", "8g", 0.0755, 0.183, 0.3145], ["Ag", "2a", 0, 0, 0], ["Bi", "2c", 0, 0.5, 0.25], ["Bi", "8g", 0.1315, 0.2507, 0.6324]], "relaxed_in": "r²SCAN+rVV10", "starting_structure": "a calculated one from the Alexandria database"}, "ground_state": {"method": "r²SCAN+rVV10", "program": "dft", "energy_above_hull_meV_per_atom": 19, "magnetic_order": "none"}, "notes_on_the_results": {"notes": ["Every transition is moved up by 0.19 eV, which without the coupling would make the least direct gap 1.30 eV, as in HSE06. The coupling narrows r²SCAN's least direct gap by 0.34 eV, to 0.77 eV, which the shift makes 0.96 eV. It narrows r²SCAN's band gap by 0.29 eV, and the same change turns the 1.12 eV in HSE06 into 0.83 eV.", "Up to 8 eV, the mean ε₂, smoothed by 0.1 eV, has a peak of 12 at 2.4 eV.", "Light of 589 nm lies above the direct gap, so the index there is the real part of a complex one, which we haven't tested and which can change fast with the wavelength. The mean index doesn't rise from 656 nm to 486, where it is 3.44 and 2.99, so it has no Abbe number.", "Sunlight (AM1.5G) offers 52.7 mA/cm² above the band gap of 0.83 eV, of which a film 500 nm thick on a mirror, with no reflection at its front, absorbs 50.2 by direct transitions. With only the radiative loss of a perfect absorber with that gap, a film's efficiency would be 25.3%.", "Without the coupling, by the same functional and shift, absorption would reach 1 per μm at 1.30 eV, which is 0.18 eV above its band gap of 1.12 eV; at 589 nm the absorption would be 37 per μm and the index 3.65; a film's efficiency would be 27.2%.", "The remaining notes are on the crystal's structure and ground state.", "At its size, the gap in r²SCAN+rVV10 is typically 20 to 40% too narrow, by our tests, and can be under half the real one."]}, "run_times": {"this_property": ["r²SCAN single point, 2 runs (14 atoms): 10 s (3×3×3 k-mesh) and 19 s (72 k-points) on 4 vCPUs (Intel Xeon).", "r²SCAN single point with band energies, 2 runs (14 atoms, 45 k-points): 19 s (bands at 32 k-points) and 30 s (bands at 43 k-points) on 16 vCPUs (Intel Xeon).", "r²SCAN single point with band energies (14 atoms, 45 k-points, bands at 19 k-points): 43 s on 4 vCPUs (Intel Xeon).", "HSE06 single point with band energies (14 atoms, 3×3×3 k-mesh, bands at 7 k-points): 60 s on 16 vCPUs (Intel Xeon).", "r²SCAN+SOC single point with band energies (14 atoms, 3×3×3 k-mesh, with a search for the band edges over many further k-points): 25 s on 16 vCPUs (Intel Xeon).", "r²SCAN+SOC single point with independent-particle optics (14 atoms, 108 k-points, 864-point k-mesh for the optics, 428 bands): 18 min on 16 vCPUs (Intel Xeon).", "r²SCAN single point with independent-particle optics (14 atoms, 108 k-points, 864-point k-mesh for the optics, 214 bands): 3.1 min on 16 vCPUs (Intel Xeon).", "r²SCAN single point with independent-particle optics (14 atoms, 4×4×4 k-mesh, 214 bands, k·p interpolation between the k-points): 3.0 min on 4 vCPUs (Intel Xeon).", "Together these used 6.5 vCPU-hours."]}}